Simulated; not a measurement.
{"formula": "RbThTe2Cl", "space_group": "P2_1/m", "property": "band gap", "method": {"name": "HSE06, without phonons or spin–orbit coupling, but for the values that name the coupling", "program": "dft", "known_error": "In our tests on 150 semiconductors to which it gave 1 to 4 eV, HSE06 missed the measured gap by 0.3 eV on average, and was up to about 1 eV too narrow in ionic ones."}, "notes": ["The change that spin–orbit coupling makes to the gap is from HSE06 made self-consistent with it.", "In our tests on 16 gaps under 4 eV, HSE06 with the coupling was 0.2 eV narrower than measured on average, and it can be 1 eV narrower in an ionic crystal.", "Coordinates of k are in the reciprocal axes of the conventional cell."], "values": {"band_gap_eV": 2.27, "gap_type": "indirect", "valence_top_at": "zone-boundary point k = (0.5, 0, −0.5)", "conduction_bottom_at": "zone-boundary point k = (0.5, 0, 0)", "least_direct_gap_eV": 2.4, "least_direct_gap_at": "zone-boundary point k = (0.5, 0, 0)", "band_gap_with_spin_orbit_eV": 2.15, "gap_type_with_spin_orbit": "direct, or nearly so", "least_direct_gap_with_spin_orbit_eV": 2.15}, "structure": {"cell": {"a": 9.281, "b": 4.558, "c": 9.836, "beta": 105.24}, "sites": [["Rb", "2e", 0.223, 0.25, 0.3095], ["Th", "2e", 0.3305, 0.25, 0.8179], ["Te", "2e", 0.6401, 0.25, 0.3832], ["Te", "2e", 0.682, 0.25, 0.9585], ["Cl", "2e", 0.0328, 0.25, 0.7393]], "relaxed_in": "r²SCAN+rVV10", "starting_structure": "a calculated one from the Alexandria database"}, "ground_state": {"method": "r²SCAN+rVV10", "program": "dft", "energy_above_hull_meV_per_atom": 29, "band_gap_eV": 1.97, "band_gap_with_spin_orbit_eV": 1.89, "magnetic_order": "none"}, "run_times": {"this_property": ["HSE06 single point with band energies, 2 runs (10 atoms): 9 s (12 k-points, bands at 2 k-points) and 54 s (30 k-points, bands at 7 k-points) on 16 vCPUs.", "HSE06+SOC single point with band energies (10 atoms, 12 k-points, bands at 2 k-points): 3.0 min on 16 vCPUs (Intel Xeon).", "Together these used 65 vCPU-minutes."]}}